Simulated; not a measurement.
{"formula": "Y5Bi2", "space_group": "C2/c", "property": "magnetic ordering temperature, exchange couplings and magnons", "method": {"name": "r²SCAN linear response, with a classical Monte Carlo", "program": "The DFT code and UppASD 6.0.2"}, "notes": ["The spins are turned slightly, with all the electrons free to relax, and the energy is mapped on E = −Σ J e·e over pairs of unit vectors, so a positive J favours parallel spins.", "The response is on a k-mesh of 288 points, with 152 empty bands and a smearing of 0.1 eV.", "The Curie–Weiss temperature is much rougher than an ordering temperature, and can have the wrong sign where couplings compete.", "A coupling's neighbours are the number of such pairs that an atom of its first site has, on average.", "An element's sites are numbered as they come in the structure.", "The values leave out spin–orbit coupling.", "The remaining notes are on the crystal's structure and ground state.", "r²SCAN+rVV10 can give a metal moments that are too large, or that the real one lacks, and can choose the wrong order."], "caution": "Some of these results are doubtful; see the notes after them.", "values": {"curie_temperature_K": 206, "mean_field_temperature_K": 351, "curie_weiss_temperature_K": 351, "model_keeps_the_order": true, "magnon_bandwidth_meV": 263, "mean_spins_with_what_they_induce_μB": {"Y3": 1.35}, "chief_couplings": [{"pair": "Y3–Y3", "distance_Å": 3.51, "neighbours": 2, "J_meV": 26.0}, {"pair": "Y3–Y3", "distance_Å": 3.67, "neighbours": 1, "J_meV": 34.3}, {"pair": "Y3–Y3", "distance_Å": 5.56, "neighbours": 1, "J_meV": -3.6}, {"pair": "Y3–Y3", "distance_Å": 5.61, "neighbours": 1, "J_meV": -6.2}, {"pair": "Y3–Y3", "distance_Å": 6.48, "neighbours": 2, "J_meV": -2.7}, {"pair": "Y3–Y3", "distance_Å": 6.59, "neighbours": 2, "J_meV": -2.2}, {"pair": "Y3–Y3", "distance_Å": 8.75, "neighbours": 2, "J_meV": 2.4}, {"pair": "Y3–Y3", "distance_Å": 8.75, "neighbours": 2, "J_meV": 1.5}, {"pair": "Y3–Y3", "distance_Å": 9.23, "neighbours": 1, "J_meV": 4.5}]}, "structure": {"cell": {"a": 16.248, "b": 6.476, "c": 8.266, "beta": 96.14}, "sites": [["Y", "4e", 0, 0.1599, 0.25], ["Y", "8f", 0.0981, 0.3748, 0.9337], ["Y", "8f", 0.2255, 0.1038, 0.3106], ["Bi", "8f", 0.1016, 0.1686, 0.5846]], "relaxed_in": "r²SCAN+rVV10", "starting_structure": "a calculated one from the Alexandria database"}, "ground_state": {"method": "r²SCAN+rVV10", "program": "dft", "energy_above_hull_meV_per_atom": 82, "magnetic_order": "ferromagnetic"}, "notes_on_the_results": {"notes": ["In this calculation it is a metal. The moments on Y1 (0.19 μB) and Y2 (0.21 μB) count as induced, and not as spins.", "All of one atom's couplings add up to: Y3 +90.7 meV. The model fades them out between 7 and 14 Å, and each sum is of the faded ones, though the chief couplings are given whole.", "In the model this order is stable against every small turn, so no spiral, canting or other order lies lower.", "The order's stiffness depends on distant couplings, which fade out of the model between 7 and 14 Å, so the Monte Carlo's figure is rough.", "The magnons are from linear spin-wave theory without anisotropy, and the stiffness D of ħω = Dq² is 364 meV Å², the geometric mean of three principal values that run from 110 to 1000. That is an exchange stiffness A of 1.8 pJ/m. But the long waves depend too much on distant couplings for that to be given as a value. The higher magnons would be broadened by the electrons' spin flips."]}, "run_times": {"this_property": ["r²SCAN single point (14 atoms, 48 k-points, spin-polarised, light settings): 12 s on 16 vCPUs (Intel Xeon).", "r²SCAN single point with exchange couplings (14 atoms, 288 k-points, spin-polarised): 2.2 h on 16 vCPUs (Intel Xeon).", "UppASD, classical Heisenberg Monte Carlo temperature scan with the model's ground state and spin waves (4 spins and 204 couplings per cell, supercells of some thousands of spins): 21 s on 16 vCPUs (AMD EPYC).", "Together these used 35 vCPU-hours."]}}